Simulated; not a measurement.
{"formula": "Sr4Rh2Ag", "space_group": "Cm", "property": "relaxed structure and formation energy", "method": {"name": "r²SCAN", "program": "dft", "known_error": "On alloys and other crystals with few anions or none in our tests, it missed measured formation enthalpies by 0.05 eV per atom and volumes by 1.5% on average. Its competing phases and elements may have used any of our builds. Put on one zero, their energies agreed within 0.13 meV per atom in nine of ten, but about one magnetic run in fifty ended in another state."}, "notes": ["A learned potential took the relaxation's first steps, and DFT finished it. No distortion of lower symmetry was looked for, except any that an order of spins or orbitals brings, so the crystal may be unstable against one.", "In our tests the cohesive energies of 22 transition metals missed by 0.4 eV per atom on average, and a compound carries its elements' errors in proportion.", "The states at the Fermi level are averaged over about 0.1 eV.", "A label such as Sr1 counts that element's sites, in the structure's order.", "The formation energy is relative to fcc Sr (ferromagnetic in r²SCAN, unlike the real metal; the moments lower that metal by about 8 meV per Sr atom), fcc Rh and fcc Ag.", "Our list of phases has no other structure of this formula, so none was compared."], "structure": {"cell": {"a": 12.179, "b": 9.063, "c": 8.558, "beta": 109.16}, "sites": [["Sr", "2a", 0, 0, 0], ["Sr", "2a", 0.0107, 0, 0.5169], ["Sr", "2a", 0.4859, 0, 0.0104], ["Sr", "2a", 0.5055, 0, 0.5057], ["Sr", "4b", 0.215, 0.2362, 0.8654], ["Sr", "4b", 0.2426, 0.2254, 0.3641], ["Rh", "2a", 0.2701, 0, 0.1339], ["Rh", "2a", 0.3262, 0, 0.6672], ["Rh", "4b", 0.4183, 0.2516, 0.712], ["Ag", "2a", 0.7923, 0, 0.6435], ["Ag", "2a", 0.786, 0, 0.1526]], "relaxed_in": "r²SCAN", "before_relaxation": {"source": "a calculated one from the Alexandria database", "space_group": "Cm", "cell": {"a": 12.239, "b": 9.099, "c": 8.58, "beta": 109.77}, "sites": [["Sr", "2a", 0, 0, 0], ["Sr", "2a", 0.0072, 0, 0.5218], ["Sr", "2a", 0.486, 0, 0.0074], ["Sr", "2a", 0.4973, 0, 0.5061], ["Sr", "4b", 0.2139, 0.2359, 0.8679], ["Sr", "4b", 0.2341, 0.2268, 0.3673], ["Rh", "2a", 0.2747, 0, 0.1426], ["Rh", "2a", 0.3135, 0, 0.6647], ["Rh", "4b", 0.4198, 0.2522, 0.7164], ["Ag", "2a", 0.7856, 0, 0.6442], ["Ag", "2a", 0.7872, 0, 0.1566]]}}, "values": {"formation_energy_eV_per_atom": null, "energy_above_hull_meV_per_atom": 58, "cohesive_energy_eV_per_atom": 3.18, "band_gap_eV": 0.0, "states_at_fermi_level_per_eV_per_atom": 0.53, "unenhanced_sommerfeld_coefficient_mJ_per_K2_per_mol_of_atoms": 1.25, "density_g_per_cm3": 4.94, "volume_Å3_per_atom": 31.87, "magnetic_order": "antiferromagnetic", "kind_of_order_is_decided_in_this_method": true, "net_moment_μB_per_formula_unit": 0.0, "dimensions_of_bonding": 3, "is_polar": true, "nearest_neighbours_Å": {"Rh–Rh": 2.51, "Rh–Ag": 2.68, "Sr–Rh": 2.93, "Sr–Ag": 3.18}, "neighbours": {"Sr1": "3 Rh (1 at 3.11 and 2 at 3.24 Å), 2 Ag at 3.26 and 3.28 Å and 2 Sr at 3.84 Å", "Sr2": "2 Ag at 3.18 and 3.41 Å, 3 Rh (2 at 3.22 and 1 at 3.63 Å) and 6 Sr (2 at 3.85, 2 at 3.97 and 2 at 4.03 Å)", "Sr3": "4 Rh (1 at 2.94, 1 at 3.14 and 2 at 3.32 Å), 1 Ag at 3.45 Å and 2 Sr at 3.78 Å", "Sr4": "4 Rh (1 at 2.94, 2 at 3.27 and 1 at 3.52 Å), 1 Ag at 3.30 Å and 2 Sr at 3.65 Å", "Sr5": "4 Rh at 3.05 to 3.42 Å, 2 Ag at 3.33 and 3.37 Å and 3 Sr (1 at 3.78, 1 at 3.84 and 1 at 3.85 Å)", "Sr6": "3 Rh (1 at 2.93, 1 at 3.05 and 1 at 3.19 Å), 2 Ag at 3.22 and 3.37 Å and 7 Sr at 3.65 to 4.28 Å", "Rh1": "7 Sr (6 at 2.93 to 3.14 and 1 at 3.52 Å)", "Rh2": "2 Rh at 2.51 Å (130° apart) and 7 Sr at 2.94 to 3.63 Å", "Rh3": "1 Rh at 2.51 Å, 1 Ag at 2.68 Å (Rh–Rh–Ag 122°) and 7 Sr at 3.05 to 3.42 Å", "Ag1": "2 Rh at 2.68 Å (114° apart) and 7 Sr at 3.18 to 3.37 Å", "Ag2": "7 Sr at 3.22 to 3.45 Å"}, "lowest_mixture_of_other_formulas": [{"formula": "Sr5Rh2Ag", "space_group": "I4/mcm", "share_of_atoms": 0.762, "formation_energy_eV_per_atom": null, "structure_is_by_analogy": true}, {"formula": "SrRh2", "space_group": "Fd-3m", "share_of_atoms": 0.143, "formation_energy_eV_per_atom": -0.278, "structure_is_from": "the Materials Project"}, {"formula": "SrAg", "space_group": "Pnma", "share_of_atoms": 0.095, "formation_energy_eV_per_atom": -0.289, "structure_is_from": "the Materials Project"}], "energy_above_that_mixture_meV_per_atom": 58}, "notes_on_the_results": {"notes": ["The hull is built from a list of measured and predicted phases of these elements, in the same method. Most of those were relaxed by a learned potential and then loosely by DFT, which in a few left the potential's cell as it was. Unlike the crystal, the competing phases and elements weren't searched for opposed orders of spins that no one atom holds, which could lower some of them.", "Each spin is spread over several atoms or lies between them. The spin density's absolute value adds up to 0.68 μB per formula unit, and the moments within atomic spheres, without their signs, to 0.11. The state that counts as parallel spins has a net moment of 0.43 μB per formula unit, though part of that state's own spin density is opposed, so that its absolute value adds up to 0.72. DFT often gives a metal weak moments that the real one lacks, so this one's may not be real."]}, "run_times": {"relaxation_and_ground_state": ["The learned potential PET-MAD, first guess at the structure, which DFT may not use (14 atoms): 14 s on 4 vCPUs (AMD EPYC).", "r²SCAN single point, 2 runs (14 atoms): 28 s (72 k-points, light settings) and 81 s (24 k-points, spin-polarised) on 4 vCPUs (Intel Xeon).", "r²SCAN single point, 12 runs (spin-polarised): from 22 s (14 atoms, 84 k-points, light settings) to 3.5 min (28 atoms, 48 k-points, light settings) on 16 vCPUs, summing to 20 min.", "r²SCAN relaxation (14 atoms, 105 k-points, spin-polarised, 6 steps): 65 s on 16 vCPUs (AMD EPYC).", "r²SCAN single point, 12 runs (spin-polarised, light settings): from 85 s (14 atoms, 42 k-points) to 16 min (28 atoms, 24 k-points) on 4 vCPUs (Intel Xeon), summing to 80 min.", "r²SCAN single point, 9 runs (28 atoms, spin-polarised): from 3.4 min to 19 min (both of those: 96 k-points) on 16 vCPUs (Intel Xeon), summing to 78 min.", "r²SCAN single point with band energies (28 atoms, 120 k-points, bands at 92 k-points, spin-polarised): 7.6 min on 16 vCPUs (Intel Xeon).", "Together these used 34 vCPU-hours."]}}